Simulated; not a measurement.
{"formula": "Co3GaSn5", "space_group": "C2/m", "property": "magnetic ground state among collinear orders", "method": {"name": "r²SCAN", "program": "dft", "known_error": "On metals of V to Ni other than oxides and halides in our tests, it told rightly whether a magnet has a net moment or is an antiferromagnet in 82 of 96, made strong magnets' net moments 14% too large on average, and gave moments to 13 of 22 that have no magnetic order. Its competing phases and elements may have used any of our builds. Put on one zero, their energies agreed within 0.13 meV per atom in nine of ten, but about one magnetic run in fifty ended in another state."}, "notes": ["The moments are spins alone, and a site's is that within a sphere whose radius is about 0.4 of its atom's shortest bond.", "A label such as Co1 counts that element's sites, in the structure's order.", "The values with spin–orbit coupling rest on a further run, with no atom moved and the spins started along c. All the others leave it out.", "The polarisation is averaged over about 0.1 eV.", "Moments that are too large can reverse the polarisation's sign, as they do in iron.", "r²SCAN puts the magnetic metals Cr, Fe and Co too low in energy beside many of their compounds, so one that has been made can seem unstable, most of all where that element is among its competing phases. r²SCAN puts grey tin, the reference for Sn, about 0.1 eV per atom too far below white tin, the metal (against the real difference in Mehl et al., arXiv:2010.07168). So a metal's formation energy can be about 0.1 eV too high for each Sn atom, as our fit to measured intermetallics also finds, with a wide scatter. That changes its energy above the hull only where elemental Sn is a competing phase.", "In our tests r²SCAN made most magnetic metals' net moments too large, a few by over half. A weak moment can be several times too large, and even a large one may not be real."], "caution": "Some of these results are doubtful; see the notes after them.", "values": {"magnetic_order": "ferromagnetic", "kind_of_order_is_decided_in_this_method": true, "net_moment_μB_per_formula_unit": 1.14, "magnetisation_T": 0.072, "site_moments_μB": {"Co1": 0.27, "Co2": 0.85, "Co3": 0.11, "Co4": 0.83}, "spin_polarisation_at_fermi_level_percent": 59, "with_spin_orbit": {"sizes_of_spin_moments_μB": {"Co": {"from": 0.14, "to": 0.85}}, "net_spin_moment_μB_per_formula_unit": 1.19}, "without_it_on_the_same_k_points": {"sizes_of_spin_moments_μB": {"Co": {"from": 0.14, "to": 0.85}}, "net_spin_moment_μB_per_formula_unit": 1.2}, "list_of_orders": [{"order": "parallel spins", "energy_meV_per_magnetic_atom": 0}, {"order": "spins opposed in none of the Co4–Co4 pairs at 3.28 Å and half of the Co2–Co4 pairs at 6.06 Å (0.9 μB on only half of the Co)", "energy_meV_per_magnetic_atom": 12.4}, {"order": "spins opposed in none of the Co4–Co4 pairs at 3.28 Å and all of the Co2–Co4 pairs at 6.06 Å (0.8 μB on only half of the Co)", "energy_meV_per_magnetic_atom": 24}]}, "structure": {"cell": {"a": 10.838, "b": 8.725, "c": 9.193, "beta": 121.56}, "sites": [["Co", "2a", 0, 0, 0], ["Co", "2c", 0, 0, 0.5], ["Co", "4i", 0.304, 0, 0.3096], ["Co", "4i", 0.3381, 0, 0.8272], ["Ga", "4i", 0.0849, 0, 0.3057], ["Sn", "4g", 0, 0.281, 0], ["Sn", "4i", 0.2316, 0, 0.0077], ["Sn", "4i", 0.437, 0, 0.6321], ["Sn", "8j", 0.1706, 0.2182, 0.6568]], "relaxed_in": "r²SCAN", "starting_structure": "a calculated one from the Alexandria database"}, "ground_state": {"method": "r²SCAN", "program": "dft", "energy_above_hull_meV_per_atom": 123}, "notes_on_the_results": {"notes": ["By their coarse meshes of k-points, the list's energies can be several meV off.", "This is the lowest state found from 15 collinear starts. The list's distances and energies, per magnetic atom, are from rougher runs with fewer k-points, on the structure relaxed from parallel spins. With the two compared states relaxed and with the full k-points, the best other state lies 12.8 meV per magnetic atom higher. The list leaves out further states, from +38 up. The atoms that count as magnetic here are half of the Co."]}}